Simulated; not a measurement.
{"formula": "Hf4MnCu", "space_group": "P4/mmm", "property": "Bader charges", "method": {"name": "r²SCAN, with Bader's analysis of the density", "program": "our DFT code", "known_error": "In our tests on over 100 crystals, our DFT code's and VASP's mean charges of an element differed by 0.01 e in the median, and by about 0.3 e at most, in perchlorates, where our DFT code's match a calculation with all the electrons."}, "notes": ["Sites are numbered by element in the order of the structure's list, and are given only where an element's atoms differ by 0.05 e or more.", "A Bader charge is not an oxidation state: in a salt it's usually smaller, and in an alloy it also counts how the atoms share the space.", "Our own script averages the atoms' charges, and gives any maximum of the density on a bond between two like atoms of a non-metal or metalloid to those atoms.", "Electrons between the atoms, as in an electride, count as an atom's unless the density has a maximum there.", "The values leave out spin–orbit coupling.", "The remaining notes are on the crystal's structure and ground state.", "r²SCAN can give a metal moments that are too large, or that the real one lacks, and can choose the wrong order."], "values": {"mean_charges_e": {"Hf": 0.58, "Mn": -0.77, "Cu": -1.23}, "charges_of_unlike_sites_e": {"Hf1": 0.64, "Hf2": 0.52}, "mean_basin_volumes_Å3": {"Hf": 18.7, "Mn": 19.8, "Cu": 18.8}, "electrons_outside_the_atoms_per_formula_unit": 0.31}, "structure": {"cell": {"a": 3.151, "c": 11.566}, "sites": [["Hf", "2g", 0, 0, 0.3498], ["Hf", "2h", 0.5, 0.5, 0.1657], ["Mn", "1a", 0, 0, 0], ["Cu", "1d", 0.5, 0.5, 0.5]], "relaxed_in": "r²SCAN", "starting_structure": "a calculated one from the Alexandria database"}, "ground_state": {"method": "r²SCAN", "program": "our DFT code", "energy_above_hull_meV_per_atom": 52, "magnetic_order": "ferromagnetic"}, "notes_on_the_results": {"notes": ["The density has maxima away from the nuclei, whose 0.31 electrons per formula unit belong to no atom."]}, "run_times": {"this_property": ["Our DFT code, r²SCAN single point with Bader charges (6 atoms, 968 k-points, spin-polarised): 3.6 min on 4 vCPUs (Intel Xeon)."]}}